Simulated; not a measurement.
{"formula": "TaZn2Ga4", "space_group": "I4/mmm", "property": "orbital make-up of the electronic states", "method": {"name": "r²SCAN, with Löwdin's projections of the states", "program": "our DFT code", "known_error": "In our tests on 61 crystals, our DFT code and VASP agreed within 0.05 eV on a centre and 1 point on a share nine times in ten, but another choice of orbitals often changes a share by 10 to 60% of itself, and typically moves a centre by 0.1 eV, or by 0.3 for an early metal's d and 0.7 for a metal's p."}, "notes": ["Our DFT code projects the states on free atoms' orbitals, made orthogonal by Löwdin's method, and our own script averages over energy, so counts and shares are approximate.", "A shell's centre is the mean energy of the middle 80% of its filled states, over all its element's atoms, and its marks are the means around their 10% and 90% points. Its count includes its share of the bonds, so a formally empty shell has one too.", "In our tests against measurement (in arXiv:1505.05245 and arXiv:2007.11150), r²SCAN put the d states of Zn and Cd 1.6 to 3.2 eV too high.", "Energies are from the Fermi level, and states are counted down to −17 eV. A shell may have gaps between its marks, so its centre is a mean and needn't be a level. Weight in a distant band can pull a mark far out, and the centre too.", "Densities of states are of both spins, and are converged to about 5%, except beside narrow peaks and in dips. Those at the Fermi level are averaged over about 0.1 eV, so beside a steep edge they take in its tail.", "The rest of the states lies in shells that aren't named, such as most elements' outer s, or in no orbital, as between the atoms. Most metals' empty p shells aren't projected on, so their neighbours' counts and shares take in part of that weight.", "These states are calculated without spin–orbit coupling, which would split Ta 5d."], "values": {"filled_shells": {"Ta 5d": {"electrons_per_atom": 4.6, "centre_eV": -3.14, "lower_mark_eV": -6.9, "upper_mark_eV": -1.4}, "Zn 3d": {"electrons_per_atom": 9.9, "centre_eV": -8.19, "lower_mark_eV": -8.5, "upper_mark_eV": -7.8}, "Ga 4s": {"electrons_per_atom": 1.1, "centre_eV": -7.27, "lower_mark_eV": -10.7, "upper_mark_eV": -3.3}, "Ga 4p": {"electrons_per_atom": 2.4, "centre_eV": -4.41, "lower_mark_eV": -9.2, "upper_mark_eV": -1.1}}, "states_at_the_fermi_level_per_eV_per_atom": 0.34, "mean_states_per_eV_per_atom_in_ranges_from_the_fermi_level": {"−1.5 to 0 eV": 0.19, "−0.3 to 0 eV": 0.29, "0 to 0.3 eV": 0.4, "0 to 1.5 eV": 0.48}, "shares_at_the_fermi_level_percent": {"Ga 4p": 50, "Ta 5d": 24, "Ga 4s": 13, "Zn 3d": 1, "the rest": 12}, "states_at_the_fermi_level_per_eV_per_atom_of_its_element": {"Ta 5d": 0.57, "Zn 3d": 0.014, "Ga 4s": 0.077, "Ga 4p": 0.29}}, "structure": {"cell": {"a": 5.534, "c": 7.64}, "sites": [["Ta", "2a", 0, 0, 0], ["Zn", "4c", 0, 0.5, 0], ["Ga", "8f", 0.25, 0.25, 0.25]], "relaxed_in": "r²SCAN", "starting_structure": "a calculated one from the Alexandria database"}, "ground_state": {"method": "r²SCAN", "program": "our DFT code", "energy_above_hull_meV_per_atom": 26, "magnetic_order": "none"}, "notes_on_the_results": {"notes": ["Within 1.5 eV of the Fermi level the density of states, per eV and atom and averaged over about 0.1 eV, is highest (0.72) at +1.10 eV. It stays above half of that from +0.03 to +1.38 eV. Within 1.5 eV of the Fermi level it is lowest (0.12) at −1.45 eV."]}, "run_times": {"this_property": ["Our DFT code, r²SCAN single point with density of states (7 atoms, 9×9×9 k-mesh, 17×17×17 k-mesh for the density of states): 15 s on 16 vCPUs (AMD EPYC)."]}}